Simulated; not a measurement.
{"material": "P2₁/c Co₂Al₉(101) on P6/mmm ScB₂(0001)", "family": "joints between two conductors", "design": {"substrate": "ScB2", "film": "Co2Al9", "fit": 1}, "method": "One abrupt interface between two stoichiometric slabs in vacuum, at 0 K, with the film strained to the substrate. Indices are on the axes of each space group's standard setting. Each crystal was relaxed beforehand in r²SCAN+rVV10 in VASP. The learned potential PET-MAD ranked its faces and endings, and with D3 chose the arrangement, and but for magnetic metals and some other magnets set the film's thinning and inner displacements and each slab's far face, which DFT holds as they are. r²SCAN+rVV10 in our DFT code (PAW, 480 eV, dipole correction) relaxed up to 6 Å on each side of the interface, and the same atoms of each slab alone, for up to three pairs of endings. The values are those of the pair with the highest work of separation less the cost of its two cuts, which is the potential's less what the bare slabs gain in DFT.", "check_against_measurements": {"summary": "The works were compared with published values for 30 pairs. The 6 pairs of solid elements, whose values rest on estimated surface energies, were 0.27 J/m² off (root mean square), but the 24 of a metal on a carbide, nitride or boride, mostly measured as liquid drops and then raised by 28% (the median by which the solid metals' calculated surface energies exceed their liquids' measured surface tensions), were 1.3 J/m² too high on average, and their differences hardly beat predicting none (1.15 against 1.26 J/m²). The work functions of 41 faces, nearly all of elements, were 0.31 eV off, and 0.11 eV too low on average. Works between other compounds, and the distance, are unchecked. About a fifth of the library was added after this comparison: most of its magnets, ordered alloys and semimetals, every crystal of over 24 atoms, and those with Pr, Nd or a noble gas.", "properties": {"work of separation": {"bar": "missed, with an error in a change of 1.18 J/m², against a bar of 0.45 and 1.44 for predicting no change", "least_change_taken_as_resolved": "1.45 J/m²"}, "contact potential": {"bar": "missed, with an error in a change of 0.41 eV, against a bar of 0.30 and 0.82 for predicting no change", "least_change_taken_as_resolved": "0.45 eV"}}}, "warnings": ["Nothing tests how far the two crystals would react in time, or whether this interface could be grown. Other faces, endings or oxygen contents can give very different values."], "substrate": {"formula": "ScB2", "space_group": "P6/mmm", "lattice_lengths_A": [3.143, 3.143, 3.53], "face": "(0001)", "cells_in_the_ending": 1, "outer_planes_before_relaxing": "B₂, Sc at 1.8 Å", "on_the_relaxed_bare_face": "each element's outermost atom lies at a depth of 0.0 Å for B and 1.6 Å for Sc", "bare_work_function_eV": 5.67}, "film": {"formula": "Co2Al9", "space_group": "P2_1/c", "lattice_lengths_A": [6.127, 6.216, 8.448], "face": "(101)", "cells_in_the_ending": 1, "outer_planes_before_relaxing": "CoAl, Al₂ at 0.4 Å, Al₂ at 0.7 Å, Al₂ at 1.1 Å", "on_the_relaxed_bare_face": "each element's outermost atom lies at a depth of 0.0 Å for Co and 0.1 Å for Al", "note": "The lattice lengths are the unstrained crystal's, and the bare levels the strained film's.", "bare_work_function_eV": 4.21}, "fit": "1 cell of Co₂Al₉(101) on 8 of ScB₂(0001), with [010] along [11-20], in 68.5 Å² and 151 atoms; the film is strained by +1.1% and +0.1% in the plane and −0.3% along its normal", "values": {"work_of_separation_J_per_m2": 4.19, "shortest_distance_across_A": 2.09, "contact_potential_eV": -1.46}, "standard_errors": {"contact_potential_eV": 0.07, "shortest_distance_across_A": 0.09}, "definitions": {"work_of_separation_J_per_m2": "The energy to part the interface into two relaxed slabs, with the film still strained.", "shortest_distance_across_A": "The shortest distance between an atom of the substrate and one of the film.", "contact_potential_eV": "The film's work function less the substrate's, on the bare faces that join.", "standard_errors": "Rough allowances for tied endings, a field in a slab, charge in r²SCAN's bands or a semimetal's gap on the k-mesh. They aren't statistical, and leave out the method's own error."}, "search": ["the learned potential PET-MAD, with D3's dispersion, relaxed 48 placings of 6 pairs of endings, and has a work of separation of 4.40 J/m² for this one", "ScB₂ ends, before relaxing and in one cell of its face, in B₂, Sc at 1.8 Å", "Co₂Al₉ ends, before relaxing and in one cell of its face, in CoAl, Al₂ at 0.4 Å, Al₂ at 0.7 Å, Al₂ at 1.1 Å"], "other_endings": ["in the same DFT with Co₂Al₉ ending in Co, Al at 0.5 Å, CoAl at 1.0 Å, Al₂ at 1.3 Å, which ranks 0.13 J/m² behind: contact potential −1.31 eV and work of separation 4.20 J/m², with a bare work function of 4.36 eV for Co₂Al₉ and Co–B nearest across (its joined cell's furthest atom, of Al, moved 1.25 Å; less sure, for a rearranged joined cell and a rearranged bare slab)", "in the same DFT with Co₂Al₉ ending in Al, CoAl at 0.5 Å, Al₂ at 0.8 Å, Al₂ at 1.2 Å, which ranks 0.26 J/m² behind: contact potential −1.43 eV and work of separation 3.94 J/m², with a bare work function of 4.24 eV for Co₂Al₉ and Co–B nearest across (its joined cell's furthest atom, of Al, moved 0.66 Å)", "another pair of endings ties with the first, in this ranking or in the potential's alone, so its values could have come first"], "bonding": "shortest distance across 2.09 Å (Co–B, the film's atom first); contacts within 1.17 times their covalent radii and 0.7 Å of both atoms' shortest: Co–B 8.8 per nm² at 2.09–2.29 Å, Al–B 29.2 per nm² at 2.13–2.39 Å", "structure": {"cell_A": [[6.287, 0.0, 0.0], [0.0, 10.889, 0.0], [0.0, 0.0, 38.4]], "symbols": "Sc B B Sc B B Sc B B Sc B B Sc B B Sc B B Sc B B Sc B B Sc B B Sc B B Sc B B Sc B B Sc B B Sc B B Sc B B Sc B B Sc B B Sc B B Sc B B Sc B B Sc B B Sc B B Sc B B Sc B B Sc B B Sc B B Sc B B Sc B B Sc B B Sc B B Sc B B Sc B B Al Co Al Al Al Al Al Al Al Al Co Al Co Al Al Al Al Al Al Al Al Co Al Co Al Al Al Al Al Al Al Al Co Al Co Al Al Al Al Al Al Al Al Co Al Co Al Al Al Al Al Al Al Al Co", "substrate_atoms": 96, "positions_from_the_learned_potential_A": [[6.28, 0.0, 6.87], [6.28, 1.81, 8.58], [1.57, 0.91, 8.58], [6.29, 0.0, 10.37], [6.29, 1.81, 12.12], [1.57, 0.91, 12.12], [0.0, 0.0, 13.89], [0.0, 1.81, 15.64], [1.57, 0.9, 15.64], [6.28, 0.0, 17.42], [0.04, 1.81, 19.16], [1.58, 0.88, 19.1], [3.14, 0.0, 6.87], [3.14, 1.81, 8.58], [4.71, 0.91, 8.58], [3.14, 0.0, 10.37], [3.14, 1.81, 12.12], [4.71, 0.91, 12.12], [3.14, 0.0, 13.89], [3.15, 1.82, 15.64], [4.72, 0.91, 15.65], [3.17, 10.88, 17.38], [3.15, 1.8, 19.08], [4.75, 0.91, 19.29], [1.57, 2.73, 6.87], [1.57, 4.54, 8.58], [3.14, 3.63, 8.58], [1.57, 2.72, 10.37], [1.57, 4.54, 12.12], [3.14, 3.63, 12.12], [1.57, 2.72, 13.89], [1.57, 4.54, 15.65], [3.15, 3.63, 15.64], [1.57, 2.71, 17.4], [1.55, 4.51, 19.14], [3.1, 3.64, 19.05], [6.28, 5.45, 6.87], [6.28, 7.26, 8.58], [1.57, 6.35, 8.58], [6.29, 5.45, 10.37], [-0.0, 7.26, 12.12], [1.57, 6.35, 12.12], [-0.0, 5.44, 13.89], [6.28, 7.25, 15.64], [1.57, 6.35, 15.65], [6.26, 5.43, 17.43], [6.27, 7.27, 19.01], [1.5, 6.4, 19.1], [4.71, 2.73, 6.87], [4.71, 4.54, 8.58], [6.28, 3.63, 8.58], [4.71, 2.72, 10.37], [4.71, 4.54, 12.12], [6.29, 3.63, 12.12], [4.71, 2.72, 13.89], [4.71, 4.53, 15.66], [0.0, 3.63, 15.65], [4.74, 2.73, 17.43], [4.7, 4.54, 19.34], [0.03, 3.6, 19.18], [3.14, 5.45, 6.87], [3.14, 7.26, 8.58], [4.71, 6.35, 8.58], [3.14, 5.45, 10.37], [3.14, 7.26, 12.12], [4.71, 6.35, 12.12], [3.14, 5.44, 13.89], [3.14, 7.26, 15.64], [4.71, 6.35, 15.66], [3.14, 5.46, 17.42], [3.12, 7.32, 19.16], [4.72, 6.37, 19.32], [1.57, 8.17, 6.87], [1.57, 9.98, 8.58], [3.14, 9.07, 8.58], [1.57, 8.17, 10.37], [1.57, 9.98, 12.12], [3.14, 9.07, 12.12], [1.57, 8.17, 13.89], [1.57, 9.98, 15.63], [3.15, 9.07, 15.63], [1.56, 8.18, 17.38], [1.6, 9.99, 19.11], [3.16, 9.09, 19.04], [4.71, 8.17, 6.87], [4.71, 9.98, 8.58], [6.28, 9.07, 8.58], [4.71, 8.17, 10.37], [4.71, 9.98, 12.12], [6.29, 9.07, 12.12], [4.71, 8.17, 13.89], [4.72, 9.98, 15.64], [6.29, 9.08, 15.65], [4.72, 8.17, 17.42], [4.72, 9.98, 19.16], [0.01, 9.06, 19.29], [4.18, 4.24, 31.53], [4.88, 2.1, 30.94], [5.83, 9.35, 30.89], [0.64, 0.97, 30.63], [5.18, 6.49, 30.59], [3.33, 8.38, 30.31], [0.25, 3.68, 30.29], [2.37, 5.55, 29.98], [3.7, 0.13, 30.21], [2.87, 2.72, 29.79], [1.61, 9.93, 29.68], [0.95, 7.76, 29.21], [0.22, 5.59, 28.77], [5.25, 1.88, 28.64], [4.35, 4.55, 28.36], [5.91, 9.99, 28.26], [1.65, 0.9, 28.03], [4.78, 7.27, 27.96], [2.72, 9.08, 27.67], [1.18, 3.59, 27.65], [2.14, 6.24, 27.34], [3.33, 2.59, 27.3], [4.06, 0.39, 26.79], [4.8, 9.09, 26.34], [6.01, 5.44, 26.31], [0.69, 8.08, 26.01], [5.38, 2.65, 25.98], [3.34, 4.42, 25.69], [0.2, 10.77, 25.63], [2.24, 1.65, 25.35], [3.82, 7.11, 25.29], [2.83, 9.76, 25.0], [1.65, 6.1, 24.93], [0.95, 3.88, 24.5], [0.19, 1.69, 24.01], [5.25, 8.96, 23.98], [4.32, 0.67, 23.55], [5.84, 6.12, 23.68], [1.61, 7.88, 23.31], [4.82, 3.31, 23.3], [2.84, 5.16, 23.11], [1.07, 10.54, 22.96], [2.17, 2.24, 22.66], [3.26, 9.61, 22.58], [4.07, 7.44, 22.2], [4.81, 5.19, 21.64], [6.16, 1.46, 21.5], [0.65, 4.24, 21.61], [5.36, 9.72, 21.27], [3.05, 0.1, 20.63], [0.11, 6.81, 21.02], [1.92, 8.59, 20.75], [4.06, 2.96, 20.84], [2.8, 5.64, 20.58], [1.64, 2.62, 20.29]], "relaxed_positions_A": [[6.28, 0.0, 6.87], [6.28, 1.81, 8.58], [1.57, 0.91, 8.58], [6.29, 0.0, 10.37], [6.29, 1.81, 12.12], [1.57, 0.91, 12.12], [0.0, 0.0, 13.89], [-0.0, 1.81, 15.64], [1.57, 0.9, 15.63], [6.28, 0.01, 17.43], [0.04, 1.83, 19.13], [1.58, 0.9, 19.04], [3.14, 0.0, 6.87], [3.14, 1.81, 8.58], [4.71, 0.91, 8.58], [3.14, 0.0, 10.37], [3.14, 1.81, 12.12], [4.71, 0.91, 12.12], [3.14, 0.0, 13.89], [3.15, 1.82, 15.63], [4.72, 0.91, 15.64], [3.17, 10.88, 17.37], [3.14, 1.81, 19.03], [4.74, 0.93, 19.24], [1.57, 2.73, 6.87], [1.57, 4.54, 8.58], [3.14, 3.63, 8.58], [1.57, 2.72, 10.37], [1.57, 4.54, 12.12], [3.14, 3.63, 12.12], [1.57, 2.72, 13.89], [1.57, 4.54, 15.65], [3.15, 3.63, 15.64], [1.57, 2.71, 17.36], [1.53, 4.49, 19.07], [3.08, 3.62, 19.02], [6.28, 5.45, 6.87], [6.28, 7.26, 8.58], [1.57, 6.35, 8.58], [6.29, 5.45, 10.37], [0.0, 7.26, 12.12], [1.57, 6.35, 12.12], [0.0, 5.44, 13.89], [6.29, 7.26, 15.65], [1.57, 6.35, 15.65], [6.27, 5.44, 17.42], [6.27, 7.28, 19.07], [1.52, 6.38, 19.12], [4.71, 2.73, 6.87], [4.71, 4.54, 8.58], [6.28, 3.63, 8.58], [4.71, 2.72, 10.37], [4.71, 4.54, 12.12], [6.29, 3.63, 12.12], [4.71, 2.72, 13.89], [4.71, 4.54, 15.65], [-0.0, 3.63, 15.64], [4.73, 2.74, 17.43], [4.73, 4.55, 19.31], [0.03, 3.6, 19.13], [3.14, 5.45, 6.87], [3.14, 7.26, 8.58], [4.71, 6.35, 8.58], [3.14, 5.45, 10.37], [3.14, 7.26, 12.12], [4.71, 6.35, 12.12], [3.14, 5.44, 13.89], [3.14, 7.26, 15.64], [4.71, 6.35, 15.66], [3.14, 5.46, 17.41], [3.13, 7.31, 19.18], [4.72, 6.38, 19.32], [1.57, 8.17, 6.87], [1.57, 9.98, 8.58], [3.14, 9.07, 8.58], [1.57, 8.17, 10.37], [1.57, 9.98, 12.12], [3.14, 9.07, 12.12], [1.57, 8.17, 13.89], [1.57, 9.98, 15.64], [3.14, 9.07, 15.65], [1.56, 8.17, 17.4], [1.59, 10.02, 19.08], [3.16, 9.1, 19.04], [4.71, 8.17, 6.87], [4.71, 9.98, 8.58], [6.28, 9.07, 8.58], [4.71, 8.17, 10.37], [4.71, 9.98, 12.12], [6.29, 9.07, 12.12], [4.71, 8.17, 13.89], [4.72, 9.99, 15.64], [6.29, 9.08, 15.65], [4.72, 8.17, 17.43], [4.72, 10.0, 19.13], [0.01, 9.1, 19.2], [4.17, 4.2, 31.58], [4.87, 2.06, 31.0], [5.82, 9.31, 30.94], [0.63, 0.94, 30.68], [5.17, 6.45, 30.64], [3.33, 8.34, 30.37], [0.24, 3.64, 30.35], [2.36, 5.52, 30.03], [3.69, 0.09, 30.27], [2.86, 2.68, 29.84], [1.6, 9.9, 29.73], [0.94, 7.72, 29.27], [0.21, 5.56, 28.83], [5.24, 1.85, 28.69], [4.34, 4.51, 28.41], [5.9, 9.95, 28.31], [1.64, 0.86, 28.08], [4.77, 7.24, 28.02], [2.71, 9.04, 27.73], [1.17, 3.56, 27.71], [2.13, 6.21, 27.39], [3.32, 2.55, 27.35], [4.05, 0.36, 26.85], [4.79, 9.05, 26.4], [6.0, 5.4, 26.36], [0.68, 8.05, 26.07], [5.37, 2.62, 26.03], [3.33, 4.38, 25.75], [0.19, 10.73, 25.68], [2.26, 1.62, 25.36], [3.79, 7.09, 25.34], [2.86, 9.72, 25.01], [1.63, 6.06, 24.99], [0.94, 3.84, 24.54], [0.2, 1.67, 24.07], [5.25, 8.89, 23.98], [4.35, 0.61, 23.52], [5.78, 6.07, 23.74], [1.59, 7.83, 23.33], [4.77, 3.26, 23.32], [2.8, 5.13, 23.11], [1.08, 10.49, 23.02], [2.21, 2.25, 22.67], [3.27, 9.53, 22.57], [4.06, 7.37, 22.1], [4.8, 5.13, 21.7], [6.25, 1.38, 21.48], [0.61, 4.1, 21.67], [5.34, 9.71, 21.25], [2.98, 0.2, 20.67], [0.22, 6.62, 21.08], [1.87, 8.62, 20.76], [4.15, 2.89, 20.75], [2.89, 5.43, 20.47], [1.68, 2.58, 20.31]], "largest_force_eV_per_A": 0.039}, "run_times": ["structure search with the learned potential PET-MAD and D3 (151 atoms): 312 s on 16 vCPUs (Intel Xeon).", "r²SCAN+rVV10 relaxation of a slab in our DFT code, 7 runs (55 to 151 atoms): 74 to 429 s each on 16 vCPUs (AMD EPYC, Intel Xeon).", "r²SCAN+rVV10 single point of a slab in our DFT code, 7 runs (55 to 151 atoms): 51 to 373 s each on 16 vCPUs (AMD EPYC, Intel Xeon)."]}